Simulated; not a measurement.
{"formula": "PbFeP2O7", "space_group": "P2_1/c", "property": "altermagnetism and spin splitting", "method": {"name": "r²SCAN+U (U = 2.5 eV on Fe)", "program": "dft", "known_error": "Its classing of a given order agreed with a second analysis for all 137 antiferromagnets in our tests, so it is as sure as the calculated order and structure."}, "notes": ["The values leave out spin–orbit coupling.", "The remaining notes are on the crystal's structure and ground state.", "In our tests on oxides, the gap in r²SCAN with a U missed measured ones by 0.5 eV on average, and was about as often too wide as too narrow.", "With spin–orbit coupling a gap in r²SCAN+U is usually too narrow, so it needn't be nearer the real one than the gap without.", "r²SCAN+U can choose the wrong magnetic order, or give one to a crystal that really has none."], "caution": "The crystal's structure or ground state is in some doubt; see the notes after the results.", "structure": {"cell": {"a": 5.405, "b": 8.323, "c": 13.858, "beta": 112.07}, "sites": [["Pb", "4e", 0.0654, 0.1745, 0.2788], ["Fe", "4e", 0.4272, 0.1488, 0.6059], ["P", "4e", 0.2013, 0.6997, 0.0176], ["P", "4e", 0.413, 0.5384, 0.6629], ["O", "4e", 0.0688, 0.1708, 0.4747], ["O", "4e", 0.2015, 0.6855, 0.908], ["O", "4e", 0.2809, 0.6157, 0.5489], ["O", "4e", 0.2875, 0.0637, 0.7997], ["O", "4e", 0.2908, 0.621, 0.7331], ["O", "4e", 0.3335, 0.1376, 0.1509], ["O", "4e", 0.4203, 0.5968, 0.0963]], "relaxed_in": "r²SCAN+U (U = 2.5 eV on Fe)", "starting_structure": "a calculated one from the Materials Project"}, "values": {"is_altermagnet": false, "largest_spin_moment_within_a_sphere_μB": 3.42, "best_other_order_less_best_altermagnet_meV_per_magnetic_atom": -0.5}, "ground_state": {"method": "r²SCAN+U", "program": "dft", "energy_above_hull_meV_per_atom": 0, "magnetic_order": "antiferromagnetic"}, "notes_on_the_results": {"notes": ["In the calculated order, spins are opposed in all of the Fe–Fe pairs at 4.14 Å and in all at 5.09 Å. The real crystal's pattern can be another.", "It isn't an altermagnet, since an inversion takes one spin's atoms to the other's, which makes the two spins' bands the same at every k-point. Of the orders that were searched, the best altermagnet lies 0.5 meV per Fe higher. That compares the best order of each sort on the structure and k-points of the search's rougher runs, and so leaves out what each gains by relaxing.", "The remaining notes are on the crystal's structure and ground state.", "The ground state's band edges weren't searched for again with spin–orbit coupling, so its gap with that may be too wide."]}}